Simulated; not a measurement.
{"formula": "CuCoF5", "space_group": "C2/c", "property": "a calculation that gave no result", "of": {"calculation": "magnetocrystalline anisotropy", "settings": {"functional": "r2SCAN", "self-consistent": false}}, "method": {"name": "magnetocrystalline anisotropy, for the crystal as relaxed in r²SCAN+U (U = 3 eV on Cu and 2.3 eV on Co)", "program": "dft"}, "notes": ["The remaining notes are on the crystal's structure and ground state.", "In our tests on five chlorides and bromides, the gap in r²SCAN with a U was up to 1.5 eV too narrow. We have tested no fluoride, whose gap may be several eV too narrow.", "r²SCAN+U can choose the wrong magnetic order, or give one to a crystal that really has none.", "Where Cu is beyond divalent, the gap and the moments can be false: r²SCAN with a U gave both to LaCuO₃, whose films are paramagnetic metals (Wang et al., arXiv:2504.07369, 2025)."], "structure": {"cell": {"a": 6.932, "b": 7.353, "c": 7.446, "beta": 113.34}, "sites": [["Cu", "4a", 0, 0, 0], ["Co", "4b", 0, 0.5, 0], ["F", "4e", 0, 0.4455, 0.25], ["F", "8f", 0.0261, 0.2525, 0.9658], ["F", "8f", 0.1962, 0.0324, 0.3829]], "relaxed_in": "r²SCAN+U (U = 3 eV on Cu and 2.3 eV on Co)", "starting_structure": "a guess, made by putting other elements into another crystal's structure, and relaxing or resizing it with learned potentials"}, "ground_state": {"method": "r²SCAN+U", "program": "dft", "energy_above_hull_meV_per_atom": 22, "magnetic_order": "antiferromagnetic"}, "notes_on_the_results": {"notes": ["The anisotropy is not settled, since the spins' response to spin–orbit coupling comes out unstable. An unstable response may be the method's fault, or the calculated collinear order may be no minimum."]}, "run_times": {"this_calculation": ["r²SCAN single point with force-theorem magnetic anisotropy, stopped by an error, 3 runs (14 atoms, 63 k-points, spin-polarised): 39 to 62 s each on 16 vCPUs (AMD EPYC), summing to 2.4 min."]}}